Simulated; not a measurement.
{"formula": "Sc3Zr5", "space_group": "Cmmm", "property": "relaxed structure and formation energy", "method": {"name": "r²SCAN", "program": "dft", "known_error": "On alloys and other crystals with few anions or none in our tests, it missed measured formation enthalpies by 0.05 eV per atom and volumes by 1.5% on average. Its competing phases and elements may have used any of our builds. Put on one zero, their energies agreed within 0.13 meV per atom in nine of ten, but about one magnetic run in fifty ended in another state."}, "notes": ["A learned potential took the relaxation's first steps, and DFT finished it. No distortion of lower symmetry was looked for, except any that an order of spins or orbitals brings, so the crystal may be unstable against one.", "The hull is built from a list of measured and predicted phases of these elements, in the same method. Most of those were relaxed by a learned potential and then loosely by DFT, which in a few left the potential's cell as it was.", "In our tests the cohesive energies of 22 transition metals missed by 0.4 eV per atom on average, and a compound carries its elements' errors in proportion.", "The states at the Fermi level are averaged over about 0.1 eV.", "A label such as Sc1 counts that element's sites, in the structure's order.", "The formation energy is relative to hcp Sc (ferromagnetic in r²SCAN, unlike the real metal; the moments lower that metal by about 40 meV per Sc atom) and ω-Zr (lower in r²SCAN than its usual form)."], "structure": {"cell": {"a": 9.043, "b": 9.225, "c": 4.53}, "sites": [["Sc", "2a", 0, 0, 0], ["Sc", "4h", 0.2507, 0, 0.5], ["Zr", "2b", 0.5, 0, 0], ["Zr", "4e", 0.25, 0.25, 0], ["Zr", "4j", 0, 0.2584, 0.5]], "relaxed_in": "r²SCAN", "before_relaxation": {"source": "a calculated one from the Alexandria database", "space_group": "Cmmm", "cell": {"a": 9.048, "b": 9.142, "c": 4.517}, "sites": [["Sc", "2a", 0, 0, 0], ["Sc", "4h", 0.2509, 0, 0.5], ["Zr", "2b", 0.5, 0, 0], ["Zr", "4e", 0.25, 0.25, 0], ["Zr", "4j", 0, 0.2555, 0.5]]}}, "values": {"formation_energy_eV_per_atom": 0.061, "energy_above_hull_meV_per_atom": 75, "cohesive_energy_eV_per_atom": 5.01, "band_gap_eV": 0.0, "states_at_fermi_level_per_eV_per_atom": 1.47, "unenhanced_sommerfeld_coefficient_mJ_per_K2_per_mol_of_atoms": 3.47, "density_g_per_cm3": 5.19, "volume_Å3_per_atom": 23.62, "magnetic_order": "none", "dimensions_of_bonding": 3, "is_polar": false, "nearest_neighbours_Å": {"Sc–Zr": 3.17, "Zr–Zr": 3.18, "Sc–Sc": 3.2}, "neighbours": {"Sc1": "4 Sc at 3.20 Å and 8 Zr (4 at 3.23 and 4 at 3.29 Å) [cuboctahedron]", "Sc2": "10 Zr at 3.17 to 3.29 Å and 2 Sc at 3.20 Å [cuboctahedron]", "Zr1": "8 Zr (4 at 3.18 and 4 at 3.23 Å) and 4 Sc at 3.20 Å [cuboctahedron]", "Zr2": "6 Zr (4 at 3.20 and 2 at 3.23 Å) and 6 Sc at 3.23 Å [cuboctahedron]", "Zr3": "6 Sc (2 at 3.17 and 4 at 3.29 Å) and 6 Zr (2 at 3.18 and 4 at 3.20 Å) [cuboctahedron]"}, "lowest_mixture_of_other_formulas": [{"formula": "ScZr8", "space_group": "P6/mmm", "share_of_atoms": 0.703, "formation_energy_eV_per_atom": -0.02, "structure_is_by_analogy": true}, {"formula": "Sc", "share_of_atoms": 0.297}], "energy_above_that_mixture_meV_per_atom": 75}, "notes_on_the_results": {"notes": ["Another structure of this formula, one from Alexandria in space group Pmm2, lies 54 meV per atom below the crystal. That structure has a formation energy of 0.007 eV per atom and 23.9 Å³ per atom, and is listed with 8 atoms in its primitive cell. On its own mesh of k-points, that structure's gap is zero in r²SCAN.", "No lower state came from starting with parallel or opposed spins. The first, coarse run had moments, which died in the relaxation."]}, "run_times": {"relaxation_and_ground_state": ["The learned potential PET-MAD, first guess at the structure, which DFT may not use (8 atoms): 10 s on 4 vCPUs (AMD EPYC).", "r²SCAN single point, 19 runs (8 atoms): from 11 s (160 k-points, light settings) to 68 s (160 k-points, spin-polarised, light settings) on 4 vCPUs (Intel Xeon), summing to 9.1 min.", "r²SCAN single point, 4 runs (16 atoms, spin-polarised, light settings): from 12 s (100 k-points) to 49 s (80 k-points) on 16 vCPUs, summing to 1.8 min.", "r²SCAN relaxation, 2 runs (8 atoms, 216 k-points, spin-polarised, 6 steps): 19 to 21 s each on 16 vCPUs.", "r²SCAN single point with band energies (8 atoms, 216 k-points, bands at 185 k-points): 5 s on 16 vCPUs (AMD EPYC).", "Together these used 78 vCPU-minutes."]}}